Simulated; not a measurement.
{"formula": "Li2In2SiS6", "space_group": "Cc", "property": "relaxed structure and ground state", "method": {"name": "SCAN", "program": "VASP 6.6.1", "in_general": "The crystal is relaxed with density functional theory in VASP, a plane-wave PAW code, using SCAN, a meta-GGA functional, with spin. DFT starts from a learned potential's guess (PET-MAD or PET-OMat) where that lies near the starting structure, and from the starting structure too where the guess goes far. A few collinear magnetic orders are tried wherever a moment survives, and the relaxation keeps the starting symmetry unless such an order lowers it. All this is at 0 K, for perfectly ordered crystals, without zero-point energy, spin–orbit coupling, a Hubbard U or long-range dispersion forces. VASP gives the energies, forces and stresses, and our own optimiser moves the atoms and the cell, with the stress corrected for the finite cutoff."}, "structure": {"cell": {"a": 12.153, "b": 7.053, "c": 12.129, "beta": 110.11}, "sites": [["Li", "4a", 0, 0.1019, 0], ["Li", "4a", 0.2082, 0.2954, 0.6595], ["In", "4a", 0.0215, 0.4025, 0.3092], ["In", "4a", 0.3434, 0.0702, 0.0043], ["Si", "4a", 0.2739, 0.2324, 0.2485], ["S", "4a", 0.0157, 0.2543, 0.4916], ["S", "4a", 0.2004, 0.2577, 0.0639], ["S", "4a", 0.2062, 0.0151, 0.7991], ["S", "4a", 0.2258, 0.4768, 0.3232], ["S", "4a", 0.3951, 0.2294, 0.6185], ["S", "4a", 0.4584, 0.2437, 0.3046]], "relaxed_in": "SCAN", "starting_structure": "a measured one from the Crystallography Open Database", "before_relaxation": {"space_group": "Cc", "cell": {"a": 12.074, "b": 7.022, "c": 12.08, "beta": 110.06}, "sites": [["Li", "4a", 0, 0.0979, 0], ["Li", "4a", 0.2106, 0.3069, 0.6538], ["In", "4a", 0.0235, 0.402, 0.3089], ["In", "4a", 0.3443, 0.0703, 0.0039], ["Si", "4a", 0.2761, 0.2326, 0.2491], ["S", "4a", 0.0171, 0.2553, 0.4912], ["S", "4a", 0.2023, 0.2611, 0.0637], ["S", "4a", 0.2066, 0.0141, 0.7994], ["S", "4a", 0.2287, 0.4776, 0.3252], ["S", "4a", 0.397, 0.2287, 0.6183], ["S", "4a", 0.4616, 0.2431, 0.3035]]}}, "values": {"volume_Å3_per_atom": 22.19, "density_g_per_cm3": 3.16, "formation_energy_eV_per_atom": -1.038, "band_gap_eV": 2.61, "least_direct_gap_eV": 2.61, "magnetic_order": "none"}, "measured": ["Measured at an unlisted temperature: a = 12.074 Å, b = 7.022 Å, c = 12.080 Å and β = 110.06° (Yin et al., Inorganic Chemistry, 2012; COD 4329223). The relaxed volume is 1.5% larger. In the measured cell, the relaxed fractional coordinates put every atom within 0.11 Å of its measured place."], "notes_on_the_results": {"notes": ["Relaxed Li₂In₂SiS₆: space group Cc, 22 atoms in the primitive cell, 22.19 Å³ per atom, 3.16 g/cm³", "Neighbours: Li1 and Li2 have 4 S at 2.50 to 2.61 Å [LiS₄, with angles of 88 to 124°]. In1 and In2 have 4 S at 2.47 to 2.52 Å [InS₄ tetrahedron, angles 94 to 119°]. Si has 4 S (3 at 2.11 and 1 at 2.12 Å) [SiS₄ tetrahedron, angles 104 to 115°]. S1 and S5 have 2 In at 2.47 to 2.49 Å and 2 Li at 2.52 to 2.54 Å. S2, S3, S4 and S6 have 1 Si at 2.11 to 2.12 Å, 1 In at 2.48 to 2.52 Å and 1 Li at 2.50 to 2.61 Å. The shortest Li–Si distance is 3.51 Å, In–Si 3.54 Å, In–In 3.72 Å, Li–In 3.82 Å and Li–Li 3.83 Å.", "DFT ends in this structure both from the starting structure and from a learned potential's guess.", "Formation energy: −1.038 eV per atom, from bcc Li (space group Im-3m), tetragonal In (space group I4/mmm), Si (space group Fd-3m) and orthorhombic S₈ (space group Fddd).", "Magnetism: no moments survive from a start with parallel spins.", "Band gap (SCAN): 2.61 eV, direct, at Γ."]}, "run_times": {"this_calculation": ["The learned potential PET-MAD, first guess at the structure, which DFT may not use (22 atoms): 13 s on 4 vCPUs (AMD EPYC).", "VASP, SCAN single point, 2 runs (22 atoms): 4.9 min (15 k-points, spin-polarised, light settings) and 11 min (50 k-points) on 16 vCPUs.", "VASP, SCAN single point (22 atoms, 15 k-points, spin-polarised, light settings): 9.9 min on 4 vCPUs (AMD EPYC).", "The learned potential PET-OMat, finite-difference Hessian to precondition DFT's relaxation, 2 runs (22 atoms): 12 to 14 s each on 4 vCPUs (AMD EPYC).", "VASP, SCAN relaxation, 2 runs (22 atoms): 11 min (15 k-points, 3 steps) and 19 min (9 k-points, 7 steps) on 16 vCPUs (AMD EPYC).", "VASP, SCAN single point with band energies (22 atoms, 24 k-points, bands at 59 k-points): 16 min on 16 vCPUs (Intel Xeon).", "Together these used 17 vCPU-hours."]}}